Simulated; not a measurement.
{"formula": "CoGa3", "space_group": "P4_2/mnm", "property": "relaxed structure and ground state", "method": {"name": "PBE0", "program": "dft", "in_general": "The crystal is relaxed with density functional theory in a plane-wave PAW code, using PBE0, a hybrid functional with a quarter of exact exchange, with spin. DFT starts from a learned potential's guess (PET-MAD or PET-OMat) where that lies near the starting structure, and from the starting structure too where the guess goes far. A few collinear magnetic orders are tried wherever a moment survives, and the relaxation keeps the starting symmetry unless such an order lowers it. All this is at 0 K, for perfectly ordered crystals, without zero-point energy, spin–orbit coupling, a Hubbard U or long-range dispersion forces. Here r²SCAN relaxes each crystal first and searches its magnetic orders. PBE0 then relaxes it again on a coarser k-mesh, and its energy is corrected to the usual mesh by the change that r²SCAN shows between the two. In HSE06, where we tested it, that leaves an error of about 2 meV per atom in an insulator, and up to 20 in a metal. Where both functionals give a crystal no moments and a gap of over 0.15 eV, and r²SCAN shows that the coarser mesh displaces its structure, that is corrected in the same way.", "caveats": ["The hcp Co that was compared keeps the crystal's symmetry. In our tests in HSE06, a state of its d orbitals with lower symmetry lay up to 0.11 eV per atom below that, though still above fcc Co."]}, "notes": ["PBE0 began from r²SCAN's result, and ran on a coarser k-mesh. Its energy is corrected to the usual mesh by the change that r²SCAN shows between the two, which in a metal leaves it uncertain by 5 to 20 meV per atom.", "The hcp Co that was compared keeps the crystal's symmetry. In our tests in HSE06, a state of its d orbitals with lower symmetry lay up to 0.11 eV per atom below that, though still above fcc Co."], "values": {"volume_Å3_per_atom": 15.2, "density_g_per_cm3": 7.32, "formation_energy_eV_per_atom": -0.144, "band_gap_eV": 0.0, "magnetic_order": "none"}, "structure": {"cell": {"a": 6.184, "c": 6.36}, "sites": [["Co", "4f", 0.1556, 0.1556, 0], ["Ga", "4c", 0, 0.5, 0], ["Ga", "8j", 0.3488, 0.3488, 0.256]], "relaxed_in": "PBE0", "starting_structure": "a measured one from the Crystallography Open Database", "before_relaxation": {"space_group": "P4_2/mnm", "cell": {"a": 6.23, "c": 6.431}, "sites": [["Co", "4f", 0.1538, 0.1538, 0], ["Ga", "4c", 0, 0.5, 0], ["Ga", "8j", 0.348, 0.348, 0.2546]]}}, "measured": ["Measured at an unlisted temperature: a = 6.230 Å and c = 6.431 Å (Journal of Solid State Chemistry 164, 100, 2002; COD 1536084). The relaxed volume is 2.6% smaller. In the measured cell, the relaxed fractional coordinates put every atom within 0.02 Å of its measured place."], "notes_on_the_results": {"notes": ["Relaxed CoGa₃: space group P4_2/mnm, 16 atoms in the primitive cell, 15.20 Å³ per atom, 7.32 g/cm³", "Neighbours: Co has 8 Ga (2 at 2.34, 2 at 2.35 and 4 at 2.45 Å) and 1 Co at 2.72 Å. Ga1 has 2 Co at 2.34 Å (180° apart) and 8 Ga (4 at 2.82 and 4 at 2.86 Å). Ga2 has 3 Co (1 at 2.35 and 2 at 2.45 Å) and 5 Ga (1 at 2.65, 2 at 2.82 and 2 at 2.86 Å).", "Formation energy: −0.144 eV per atom, from ferromagnetic fcc Co (space group Fm-3m; PBE0 puts this form 130 meV per atom lower than hcp Co) and α-Ga (space group Cmce).", "Magnetism: no moments. No lower state with moments came from a search in r²SCAN, or from a start with high spins in PBE0.", "r²SCAN had relaxed the crystal to 15.28 Å³ per atom.", "Band gap (PBE0): none, so it is a metal."]}, "run_times": {"this_calculation": ["r²SCAN single point, 8 runs (16 atoms): from 7 s (54 k-points) to 26 s (360 k-points) on 4 vCPUs (AMD EPYC), summing to 2.5 min.", "r²SCAN single point, 5 runs (spin-polarised, light settings): from 13 s (16 atoms, 128 k-points) to 30 s (32 atoms, 4×4×4 k-mesh) on 16 vCPUs (AMD EPYC), summing to 1.8 min.", "r²SCAN relaxation (16 atoms, 150 k-points, 5 steps): 11 s on 16 vCPUs (AMD EPYC).", "PBE0 single point, 3 runs (16 atoms, 54 k-points): from 69 s to 4.1 min (spin-polarised) on 16 vCPUs (AMD EPYC), summing to 9.0 min.", "PBE0 relaxation (16 atoms, 54 k-points, 4 steps): 7.5 min on 16 vCPUs (AMD EPYC).", "Together these used 5.1 vCPU-hours."]}}